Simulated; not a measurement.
{"formula": "Pd2InGa5", "space_group": "Immm", "property": "optical response and colour of a metal", "method": {"name": "r²SCAN", "program": "dft", "known_error": "In our tests on 21 metals, its reflectance near 633 nm missed the measured one by 4 percentage points in the median, but by 19 to 28 in copper, TiN and AuAl₂, and in an earlier test by 38 in VN."}, "notes": ["The spectrum is that of independent particles, without local fields or spin–orbit coupling. The free electrons' damping isn't calculated, but taken as 0.1 eV. The transitions between bands are smeared by 0.1 eV, and their lifetimes, which would smooth peaks and dips, are left out.", "A reflectance is a flat surface's at normal incidence, and the colour is that of its mirror reflection in daylight. They and ε are means over polarisations. The film is free-standing and has that mean ε, and the sunlight is AM1.5G. The sphere is far smaller than the wavelength, and a value for a range is a mean over photon energy.", "The lowest plasmon is taken as the first energy at which ε₁ rises through zero with an ε₂ under 2, or under 5 if that zero is sharp. The strongest peak of energy loss can lie far higher. Over 8 eV ε₁ often grazes zero, so the plasmon can be many eV wide, and another zero could have counted. Its energy hasn't been tested against measurement."], "values": {"unscreened_plasma_energy_of_free_electrons_eV": 6.44, "least_unscreened_plasma_energy_over_polarisations_eV": 4.54, "polarisation_of_plasmon_and_onset": "along a", "lowest_plasmon_eV": 14.1, "interband_onset_eV": null, "reflectance_percent": {"450 nm": 70, "550 nm": 68, "633 nm": 70, "650 nm": 71}, "permittivity_at_633_nm": {"ε1": -14, "ε2": 23}, "interband_ε2": {"0.5 eV": 91, "0.75 eV": 63, "1 eV": 49, "1.25 eV": 41, "1.5 eV": 32, "2 eV": 22, "3 eV": 12, "5 eV": 7.1}, "plasmonic_quality_−ε1/ε2_at_633_nm": 0.61, "colour_CIELAB": {"L*": 86, "a*": 1, "b*": -1, "C*": 1}, "sunlight_absorbed_by_an_opaque_piece_percent": 27, "daylight_through_a_10_nm_film_percent": 17, "width_of_hyperbolic_range_eV": 0.0, "absorption_of_a_small_sphere_in_water_um2_per_um3": {"400 to 700 nm": 11, "700 to 1350 nm": 2.8}, "mean_interband_ε2_from_800_to_2500_nm": 52}, "structure": {"cell": {"a": 3.743, "b": 8.148, "c": 9.154}, "sites": [["Pd", "4i", 0, 0, 0.2262], ["In", "2b", 0, 0.5, 0.5], ["Ga", "2c", 0.5, 0.5, 0], ["Ga", "8l", 0, 0.3089, 0.15]], "relaxed_in": "r²SCAN", "starting_structure": "a calculated one from the Alexandria database"}, "ground_state": {"method": "r²SCAN", "program": "dft", "energy_above_hull_meV_per_atom": 60, "magnetic_order": "none"}, "notes_on_the_results": {"notes": ["The free electrons' plasma energy is 6.44 eV (7.4 along a, 4.5 along b and 7.0 along c). The plasmon is given for light polarised along a, where the crystal conducts best. With the transitions between bands, the lowest plasmon lies at 14.10 eV, where that polarisation's ε₁ rises through zero and ε₂, with the free electrons' part, is 0.52.", "For light polarised along a, the ε₂ of the transitions between bands is already over 1 at 0.3 eV, the lowest energy that is looked at, so no onset is given. A clear window, in which it stays under 1 just above the plasmon, is looked for only where the plasmon lies under 5 eV.", "At 633 nm, by axis, ε is −16 + 18i along a, −3.9 + 28i along b and −22 + 23i along c. Depending on the polarisation, it reflects 72% along a, 61% along b and 76% along c, a contrast of 15 points.", "The absorption of a small sphere of it in water has no strong, clear peak between 0.5 and 5 eV, but rises to 74 μm² per μm³ by 5 eV. The sphere's plasmon needs ε₁ near −3.5 and a small ε₂.", "From 0.75 eV to 1.28 eV, ε₁ is negative for one polarisation and positive for another. But to count as hyperbolic it has to be larger in size than ε₂ in both, and no such range is 0.05 eV wide. Within that stretch it comes nearest at 0.88 eV, where ε is −70 + 61i along a, 6.0 + 49i along b and −75 + 63i along c."]}, "run_times": {"this_property": ["r²SCAN single point with independent-particle optics (8 atoms, 432 k-points, 216-point k-mesh for the optics, 111 bands, k·p interpolation between the k-points): 97 s on 4 vCPUs (AMD EPYC)."]}}